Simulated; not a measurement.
{"formula": "Al2GeSe", "space_group": "I-42d", "property": "point defect", "of": {"defect": "Ge on Se's site"}, "method": {"name": "DD-RSH-CAM supercell at one k-point, with the atoms held where r²SCAN left them after a search in PBEsol, and corrected for its size", "program": "VASP 6.6.1, with our DFT code for the band gap and the permittivities, our DFT code for the search for higher spins, and pydefect 0.10.1 for the correction", "known_error": "This sort of defect wasn't checked systematically, but donors' levels deeper than 0.1 eV were 0.4 eV from measured ones on average, and anion vacancies' 0.2 eV."}, "notes": ["Charges from +2 to −2 were calculated, in a supercell of 48 atoms whose images lie 10.7 Å apart. There, at one mean-value k-point, away from Γ, VASP relaxed 18 defect structures with PBEsol, and then, with r²SCAN, the best at each charge that the defect held. A relaxation stops, often at its first step in the second functional, once it is predicted to gain under 4 meV more in the first or 8 meV in the second, and that gain is counted. One that runs out of steps may have up to 50 meV left. The size correction (after Kumagai and Oba) uses a static permittivity of 12.1 to 12.4 by axis.", "Only the nearest neighbours are listed, so longer bonds may be left out.", "The remaining notes are on the crystal's structure and ground state.", "The gap in r²SCAN is typically 20 to 30% too narrow, by our tests."], "caution": "Some of these results are doubtful; see the notes after them.", "structure": {"cell": {"a": 5.723, "c": 11.576}, "sites": [["Al", "8d", 0.2317, 0.25, 0.125], ["Ge", "4a", 0, 0, 0], ["Se", "4b", 0, 0, 0.5]], "relaxed_in": "r²SCAN", "starting_structure": "a calculated one from the Alexandria database"}, "values": {"host_band_gap_eV": 1.89, "stable_charges": null, "transition_levels": [{"charges": "+2/+1", "above_valence_band_eV": null, "below_conduction_band_eV": null}, {"charges": "+1/0", "above_valence_band_eV": null, "below_conduction_band_eV": null}, {"charges": "0/-1", "above_valence_band_eV": null, "below_conduction_band_eV": null}, {"charges": "-1/-2", "above_valence_band_eV": 1.11, "below_conduction_band_eV": 0.78}]}, "ground_state": {"method": "r²SCAN", "program": "our DFT code", "energy_above_hull_meV_per_atom": 13, "magnetic_order": "none"}, "notes_on_the_results": {"notes": ["VASP then ran DD-RSH-CAM on five of the defect's structures and on the perfect cell, with the atoms held. Those are the states that were stable in r²SCAN or might become so, and the hybrid hasn't tested any other charge. The valence-band top is the perfect cell's highest level, moved by r²SCAN's step from its k-point to the true top, and the gap of 1.9 eV is DD-RSH-CAM's by our DFT code. DD-RSH-CAM's share of exact exchange falls from 100% at short range to 11% at long range, which is the inverse of the crystal's electronic permittivity, and is half way between at 0.4 Å.", "A carrier is widely spread in the hybrid. In so small a cell its exchange with itself and the size correction then make its level too deep, so that isn't settled.", "The level (−1/−2) lies 1.11 eV above the valence-band top and 0.78 eV below the conduction-band bottom.", "At a charge of −2, it has 4 Al at 2.42 Å, where Se had 4 Al at 2.55 Å. At a charge of −1, with one unpaired electron and 58% of the atoms' spin on three Ge, it has 4 Al at 2.44 to 2.49 Å, where Se had 4 Al at 2.55 Å. At a charge of 0, it has 4 Al at 2.44 to 2.59 Å, where Se had 4 Al at 2.55 Å. At a charge of +1, with one unpaired electron and 52% of the atoms' spin on three Ge, it has 4 Al at 2.46 to 2.68 Å, where Se had 4 Al at 2.55 Å, and lies 0.3 Å off the site. At a charge of +2, it has 3 Al at 2.48 to 2.58 Å, where Se had 4 Al at 2.55 Å (of which 1 Al is now 3.03 Å away), and lies 0.6 Å off the site.", "Where a closed shell's last filled and first empty orbitals lay close in energy and were at least partly localised, our DFT code relaxed it in r²SCAN both without spin and as a triplet. For the charge of 0, where they lay 0.42 eV apart, the triplet lies 0.35 eV higher than the closed shell once the spread carriers have moved with the band edges (0.11 eV higher before). So the spin at 0 is unsure in r²SCAN. Our DFT code then ran DD-RSH-CAM on both spins, each held at its own structure in r²SCAN. In DD-RSH-CAM the triplet at 0 is 0.16 eV higher than the closed shell. At the closed shell's structure instead, the triplet lies 0.37 eV higher than the closed shell. No state with opposed spins and no net moment was sought.", "At a charge of +2 and +1 a carrier has a wide orbital, which in so small a cell gains up to 0.19 eV too much by exchange with itself, so it may be bound that much less.", "With two or more holes, this defect may have a lower structure than the search found, since the atoms around it can then bond or move in more ways than were tried. So the values that this is likeliest to change aren't given, and the others are for the structures that were found."]}, "run_times": {"this_property": ["Our DFT code, r²SCAN DFPT permittivity and Born charges with their ground state (8 atoms, 75 k-points, further k-points of its own for the field's response): 28 s on 4 vCPUs (AMD EPYC).", "Our DFT code, RPA@r²SCAN dielectric matrix at one q-point with its ground state (8 atoms, 4 k-points, 791 empty bands, 150 eV screening cutoff): 18 s on 16 vCPUs (AMD EPYC).", "Our DFT code, DD-RSH-CAM single point (8 atoms, 75 k-points): 38 s on 16 vCPUs (AMD EPYC).", "Our DFT code, DD-RSH-CAM's screened stand-in single point with band energies (8 atoms, 75 k-points, bands at 6 k-points): 89 s on 16 vCPUs (AMD EPYC).", "Our DFT code, r²SCAN single point (8 atoms, 75 k-points): 6 s on 4 vCPUs (AMD EPYC).", "Our DFT code, HSE06 single point with band energies (8 atoms, 75 k-points, bands at 6 k-points): 67 s on 16 vCPUs (AMD EPYC).", "Our DFT code, r²SCAN single point with band energies (8 atoms, 5×5×5 k-mesh, bands at 4 k-points): 7 s on 4 vCPUs (AMD EPYC).", "Our DFT code, r²SCAN DFPT Γ-point phonons, permittivity and Born charges with their ground state (8 atoms, 75 k-points, further k-points of its own for the field's response): 32 s on 16 vCPUs (AMD EPYC).", "pydefect, finite-size charge corrections, 24 runs: 2 to 4 s each on 4 vCPUs, summing to 56 s.", "Our DFT code, r²SCAN relaxation of a supercell's atoms, to compare its spins, 2 runs (48 atoms, 1 k-point): 86 s (2 steps) and 4.7 min (spin-polarised, 4 steps) on 4 vCPUs (Intel Xeon).", "Our DFT code, DD-RSH-CAM single point of a supercell, to compare its spins, 3 runs (48 atoms, 1 k-point): from 2.8 min to 9.1 min (spin-polarised) on 4 vCPUs (Intel Xeon), summing to 18 min.", "Its runs, timed or not, include those on the perfect crystal, and the semilocal search for the defect's structures."]}}